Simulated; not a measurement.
{"formula": "Mg7SiN6", "space_group": "Ibam", "property": "lattice thermal conductivity", "of": {"temperature_K": 600}, "method": {"name": "the phonons' Boltzmann equation with three-phonon, four-phonon and isotope scattering, and wave-like tunnelling between branches, on forces from r²SCAN", "program": "The DFT code, phono3py 4.13 and FourPhonon 1.3, with our own scripts for the force constants", "known_error": "In our test of r²SCAN near 300 K on 7 crystals with such strongly damped phonons, it was typically a factor of 1.4 from the measured value, and mostly too low."}, "notes": ["The crystal is taken as perfectly ordered, and any mixing of its elements on one kind of site, as in a solid solution, would usually lower the conductivity, and greatly if their masses differ widely.", "The conductivity is a mean over directions, for the perfect lattice as it is at 0 K, whether or not that survives to this temperature.", "The force constants were fitted to the forces in 50 randomly displaced supercells, with Born charges found by perturbation theory with r²SCAN.", "The strongest bonds set the cubic forces' share, which says little of a loosely held atom.", "The carriers' medians are weighted by the heat that each mode carries, and that of the free path needn't be the product of the other two. These medians follow whichever modes still carry the heat, so more scattering can raise them.", "Branches are counted from the lowest at each wavevector.", "The phonons' mesh has 210 wavevectors, and a listed mode's share of the heat is that of all its equivalent wavevectors together. The modes nearest Γ also stand for the longer waves that the mesh misses, so their shares, and those of the lowest frequencies, depend on the mesh.", "Tunnelling between branches is in the conductivity, and is left out of the shares of the heat and of the medians.", "An element's sites are numbered in the order in which the structure lists them.", "Wavevectors q are in the reciprocal axes of the conventional cell.", "The remaining notes are on the crystal's structure and ground state.", "The gap in r²SCAN is typically 20 to 30% too narrow, by our tests."], "caution": "Some of these results are doubtful; see the notes after them.", "structure": {"cell": {"a": 5.448, "b": 10.198, "c": 11.398}, "sites": [["Mg", "4a", 0, 0, 0.25], ["Mg", "8j", 0.2174, 0.0427, 0], ["Mg", "16k", 0.1057, 0.2712, 0.1202], ["Si", "4b", 0.5, 0, 0.25], ["N", "8j", 0.1291, 0.8449, 0], ["N", "16k", 0.1938, 0.3945, 0.3279]], "relaxed_in": "r²SCAN", "starting_structure": "a calculated one from the Alexandria database"}, "values": {"conductivity_W_per_m_K": 4.3, "conductivity_by_axis_W_per_m_K": {"a": 4.6, "b": 4.5, "c": 3.9}, "isotopically_pure_conductivity_W_per_m_K": 4.4, "conductivity_in_100_nm_grains_W_per_m_K": 3.6, "conductivity_by_axis_within_one_100_nm_grain_W_per_m_K": {"a": 3.8, "b": 3.8, "c": 3.3}, "frequency_below_which_heat_is_carried_in_100_nm_grains_cm-1": {"50%": 101, "90%": 327}, "percent_of_heat_by_the_lowest_three_branches_in_100_nm_grains": 65, "lattice_thermal_diffusivity_mm2_per_s": 1.3, "isochoric_heat_capacity_MJ_per_m3_K": 3.33, "heat_carriers": {"median_free_path_nm": 20, "median_speed_km_per_s": 5.1, "median_lifetime_ps": 3.2, "percent_of_heat_capacity_that_carries_half_the_heat": 0.45}, "frequency_below_which_heat_is_carried_cm-1": {"50%": 92, "90%": 294}, "percent_of_heat_by_frequency_cm-1": {"0 to 100": 57, "100 to 150": 19, "150 to 200": 6, "200 to 250": 4, "250 to 300": 4, "300 to 350": 3, "350 to 400": 2, "over 400": 4}, "percent_of_heat_by_branch": {"1": 22, "2": 29, "3": 22, "4": 3, "5": 1, "6": 1, "7 to 84": 22}, "modes_that_carry_the_most_heat": [{"branch": 2, "at": "q = (1/7, 1/5, 0)", "equivalent_wavevectors": 4, "frequency_cm-1": 70, "speed_km_per_s": 6.5, "lifetime_ps": 10, "percent_of_heat": 5.3}, {"branch": 3, "at": "q = (1/7, 0, 0)", "equivalent_wavevectors": 2, "frequency_cm-1": 89, "speed_km_per_s": 10.0, "lifetime_ps": 6.1, "percent_of_heat": 4.6}, {"branch": 3, "at": "q = (0, 1/5, 0)", "equivalent_wavevectors": 2, "frequency_cm-1": 65, "speed_km_per_s": 9.9, "lifetime_ps": 8.9, "percent_of_heat": 4.3}, {"branch": 3, "at": "q = (1/7, 1/5, 0)", "equivalent_wavevectors": 4, "frequency_cm-1": 102, "speed_km_per_s": 9.2, "lifetime_ps": 3.5, "percent_of_heat": 3.6}, {"branch": 3, "at": "q = (0, 0, 1/3)", "equivalent_wavevectors": 2, "frequency_cm-1": 73, "speed_km_per_s": 7.2, "lifetime_ps": 6.6, "percent_of_heat": 3.0}, {"branch": 2, "at": "q = (1/7, 0, 0)", "equivalent_wavevectors": 2, "frequency_cm-1": 51, "speed_km_per_s": 5.5, "lifetime_ps": 12, "percent_of_heat": 2.9}, {"branch": 2, "at": "q = (0, 0, 1/3)", "equivalent_wavevectors": 2, "frequency_cm-1": 57, "speed_km_per_s": 5.5, "lifetime_ps": 10, "percent_of_heat": 2.7}, {"branch": 2, "at": "q = (1/7, 1/5, 1/3)", "equivalent_wavevectors": 8, "frequency_cm-1": 86, "speed_km_per_s": 5.4, "lifetime_ps": 3.8, "percent_of_heat": 2.6}], "heat_capacity_weighted_anharmonic_linewidth_percent_of_frequency": 4.2, "cubic_forces_at_classical_thermal_displacements_percent_of_harmonic": 21, "four_phonon_percent_of_heat_carrying_phonons_scattering": 14, "tunnelling_percent_of_conductivity": 27}, "ground_state": {"method": "r²SCAN", "program": "dft", "energy_above_hull_meV_per_atom": 83, "magnetic_order": "none"}, "notes_on_the_results": {"notes": ["The conductivity would be 13% higher without four-phonon scattering, and unchanged in the relaxation-time approximation.", "Our own correction for the longest sound waves, which phono3py's mesh samples poorly, gives 14% of the conductivity.", "The grains' walls are taken to scatter every phonon. The conductivity in grains includes 1.2 W/(m K) of tunnelling, which was calculated again with the walls' scattering added to the modes' widths. The values by axis within one grain include tunnelling.", "Tunnelling isn't calculated again for the mean values without four-phonon scattering and with one isotope of each element, but is held at 1.2 W/(m K).", "By the fitted force constants, the lowest optical mode at Γ is 130 cm⁻¹, with 80% of its kinetic energy on Mg (67% on Mg3 and 13% on Mg2) and 17% on N (14% on N2); and the lowest mode of the waves that double the cell, at q = (1/2, 1/2, 0), is 46 cm⁻¹, moving the atoms mostly along c, with 69% of its kinetic energy on Mg (42% on Mg3 and 14% on Mg2) and 29% on N (22% on N2). A mode can be low because its atoms are heavy, so these shares needn't show which atom is held most loosely.", "At 600 K its phonons are strongly damped. Heat then also shifts their frequencies, which is left out, and can change the value by a third or more.", "A separate calculation of its harmonic spectrum, by frozen waves, found no imaginary mode at its own wavevectors."]}, "run_times": {"this_property": ["Drawing of randomly displaced supercells: 3 s on 4 vCPUs (AMD EPYC).", "r²SCAN single point, 54 runs: from 9 s (84 atoms, 6 k-points) to 33 s (140 atoms, 2×2×2 k-mesh) on 16 vCPUs (AMD EPYC), summing to 15 min.", "r²SCAN DFPT permittivity and Born charges with their ground state (28 atoms, 45 k-points, further k-points of its own for the field's response): 4 s on one H100 GPU.", "phono3py and FourPhonon, phonon Boltzmann transport with three-phonon scattering and randomly sampled four-phonon processes, after a fit of force constants to given forces (28 atoms, 210 three-phonon q-points): 8.2 min on 16 vCPUs (AMD EPYC).", "Together these used 6.1 vCPU-hours and 4 s of an H100."]}}